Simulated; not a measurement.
{"series": "interstitial H beside site 62 in a stack of SiO₂ on relaxed Si₀.₅Ge₀.₅(001), and in stacks of the same bonding, by the channel's share of Ge", "what_changes": "the channel's share of Ge", "about": "These values are gathered from the members' own records, and the series may have further members that aren't given here. A pair of members is compared in the methods that have both. The methods disagree on it if two put it in opposite orders, each by more than any stated margin, and it's otherwise too close to tell if one is within that margin. Signs are counted likewise. A percentage is null where the mean size is within the margin. Agreement between methods doesn't show that they're right.", "quantities": [{"quantity": "the formation energy of charge −1, in eV, with atoms exchanged with their elements and the Fermi level at the valence edge that each member names", "methods_and_checks": [{"for": ["25%: interstitial H, 7.7 Å into the Si₀.₇₅Ge₀.₂₅ from interface 2, relaxed Si₀.₇₅Ge₀.₂₅(001) under SiO₂ (started beside Si62), from the valence edge of Si₀.₇₅Ge₀.₂₅"], "about": "Plane-wave PAW DFT, with waves that fade out about a cutoff of 510 eV and end at 561, the one k-point (¼, ¼, ¼) and 0.01 eV of Gaussian smearing. The meta-GGA r²SCAN and the screened hybrid HSE06 each relaxed all the atoms, at a fixed lattice. Each cell is a periodic stack of 200 to 350 atoms or so, and a charge's images are corrected for in a model of layered dielectrics. Each charge has the lowest form that a search found near that site with the charge kept at the defect. Where a level lies outside the stack's gap, one of its charges is only metastable, and may lie several eV over a form that gives its carrier to the bands. A layer's band edges are calculated apart, in the same functional on a k-mesh, and lined up by the potential at its inner atoms. They are the bulk material's, and lack a thin layer's confinement, though a monolayer's are those of the lone sheet. A crystal's have r²SCAN's shift from spin–orbit coupling, which nothing else has, and a glass's lie in the tails of its bands. Against 10 measured levels of dangling bonds at Si and SiC under SiO₂, HSE06 was 0.58 eV off on average (28% of the gap). That failed our check, as it did no better between like cases than predicting no change. On Si its +1/0 levels were on average 0.31 eV too low (28%), and its 0/−1 levels 0.13 eV too high (12%). On SiC those of a C adatom over a second-layer C, which may not be the measured centre, were 2.01 eV too high (62%). Against 46 measured levels of main-group defects in bulk crystals, placed in the middle of such stacks' channels, HSE06 gave a value for 43, and was 0.13 eV off on average (7% of the gap). That missed our marks, but beat predicting no change between like cases. Against 24 measured levels of transition metals placed likewise, HSE06 was 0.18 eV off on average (13% of the gap). That passed our check. Against 9 measured levels in insulators, which are less surely assigned, HSE06 gave a value for 7, and was 0.54 eV off on average (8% of the insulator's calculated gap), mostly too low. That missed our marks, but beat predicting no change between like cases. Against 36 measured valence offsets at insulators, HSE06 was 0.73 eV off on average (36% of their size), mostly too low. That missed our marks, but beat predicting no change between like cases. HSE06's isotropic hyperfine couplings were a median of 22% from 9 measured ones. That missed our marks, but beat predicting no change between like cases. On SiO₂ on relaxed Si₀.₇₅Ge₀.₂₅(001): The alloy's order has two planes of pure Si and two of half Ge in turn, which a trend with depth will follow."}, {"for": ["50%: interstitial H, 8.1 Å into the Si₀.₅Ge₀.₅ from interface 1, relaxed Si₀.₅Ge₀.₅(001) under SiO₂ (started beside Si62), from the valence edge of Si₀.₅Ge₀.₅"], "about": "Plane-wave PAW DFT, with waves that fade out about a cutoff of 510 eV and end at 561, the one k-point (¼, ¼, ¼) and 0.01 eV of Gaussian smearing. The meta-GGA r²SCAN and the screened hybrid HSE06 each relaxed all the atoms, at a fixed lattice. Each cell is a periodic stack of 200 to 350 atoms or so, and a charge's images are corrected for in a model of layered dielectrics. Each charge has the lowest form that a search found near that site with the charge kept at the defect. Where a level lies outside the stack's gap, one of its charges is only metastable, and may lie several eV over a form that gives its carrier to the bands. A layer's band edges are calculated apart, in the same functional on a k-mesh, and lined up by the potential at its inner atoms. They are the bulk material's, and lack a thin layer's confinement, though a monolayer's are those of the lone sheet. A crystal's have r²SCAN's shift from spin–orbit coupling, which nothing else has, and a glass's lie in the tails of its bands. Against 10 measured levels of dangling bonds at Si and SiC under SiO₂, HSE06 was 0.58 eV off on average (28% of the gap). That failed our check, as it did no better between like cases than predicting no change. On Si its +1/0 levels were on average 0.31 eV too low (28%), and its 0/−1 levels 0.13 eV too high (12%). On SiC those of a C adatom over a second-layer C, which may not be the measured centre, were 2.01 eV too high (62%). Against 46 measured levels of main-group defects in bulk crystals, placed in the middle of such stacks' channels, HSE06 gave a value for 43, and was 0.13 eV off on average (7% of the gap). That missed our marks, but beat predicting no change between like cases. Against 24 measured levels of transition metals placed likewise, HSE06 was 0.18 eV off on average (13% of the gap). That passed our check. Against 9 measured levels in insulators, which are less surely assigned, HSE06 gave a value for 7, and was 0.54 eV off on average (8% of the insulator's calculated gap), mostly too low. That missed our marks, but beat predicting no change between like cases. Against 36 measured valence offsets at insulators, HSE06 was 0.73 eV off on average (36% of their size), mostly too low. That missed our marks, but beat predicting no change between like cases. HSE06's isotropic hyperfine couplings were a median of 22% from 9 measured ones. That missed our marks, but beat predicting no change between like cases."}, {"for": ["75%: interstitial H, 9.1 Å into the Si₀.₂₅Ge₀.₇₅ from interface 2, relaxed Si₀.₂₅Ge₀.₇₅(001) under SiO₂ (started beside Si62), from the valence edge of Si₀.₂₅Ge₀.₇₅"], "about": "Plane-wave PAW DFT, with waves that fade out about a cutoff of 510 eV and end at 561, the one k-point (¼, ¼, ¼) and 0.01 eV of Gaussian smearing. The meta-GGA r²SCAN and the screened hybrid HSE06 each relaxed all the atoms, at a fixed lattice. Each cell is a periodic stack of 200 to 350 atoms or so, and a charge's images are corrected for in a model of layered dielectrics. Each charge has the lowest form that a search found near that site with the charge kept at the defect. Where a level lies outside the stack's gap, one of its charges is only metastable, and may lie several eV over a form that gives its carrier to the bands. A layer's band edges are calculated apart, in the same functional on a k-mesh, and lined up by the potential at its inner atoms. They are the bulk material's, and lack a thin layer's confinement, though a monolayer's are those of the lone sheet. A crystal's have r²SCAN's shift from spin–orbit coupling, which nothing else has, and a glass's lie in the tails of its bands. Against 10 measured levels of dangling bonds at Si and SiC under SiO₂, HSE06 was 0.58 eV off on average (28% of the gap). That failed our check, as it did no better between like cases than predicting no change. On Si its +1/0 levels were on average 0.31 eV too low (28%), and its 0/−1 levels 0.13 eV too high (12%). On SiC those of a C adatom over a second-layer C, which may not be the measured centre, were 2.01 eV too high (62%). Against 46 measured levels of main-group defects in bulk crystals, placed in the middle of such stacks' channels, HSE06 gave a value for 43, and was 0.13 eV off on average (7% of the gap). That missed our marks, but beat predicting no change between like cases. Against 24 measured levels of transition metals placed likewise, HSE06 was 0.18 eV off on average (13% of the gap). That passed our check. Against 9 measured levels in insulators, which are less surely assigned, HSE06 gave a value for 7, and was 0.54 eV off on average (8% of the insulator's calculated gap), mostly too low. That missed our marks, but beat predicting no change between like cases. Against 36 measured valence offsets at insulators, HSE06 was 0.73 eV off on average (36% of their size), mostly too low. That missed our marks, but beat predicting no change between like cases. HSE06's isotropic hyperfine couplings were a median of 22% from 9 measured ones. That missed our marks, but beat predicting no change between like cases. On SiO₂ on relaxed Si₀.₂₅Ge₀.₇₅(001): The alloy's order has two planes of pure Ge and two of half Ge in turn, which a trend with depth will follow."}], "members": [{"member": "25%: interstitial H, 7.7 Å into the Si₀.₇₅Ge₀.₂₅ from interface 2, relaxed Si₀.₇₅Ge₀.₂₅(001) under SiO₂ (started beside Si62), from the valence edge of Si₀.₇₅Ge₀.₂₅", "HSE06": 2.03, "HISS": 2.39, "r²SCAN": 1.79}, {"member": "50%: interstitial H, 8.1 Å into the Si₀.₅Ge₀.₅ from interface 1, relaxed Si₀.₅Ge₀.₅(001) under SiO₂ (started beside Si62), from the valence edge of Si₀.₅Ge₀.₅", "HSE06": 1.86, "HISS": 2.18, "r²SCAN": 1.62}, {"member": "75%: interstitial H, 9.1 Å into the Si₀.₂₅Ge₀.₇₅ from interface 2, relaxed Si₀.₂₅Ge₀.₇₅(001) under SiO₂ (started beside Si62), from the valence edge of Si₀.₂₅Ge₀.₇₅", "HSE06": 1.8, "HISS": 2.1, "r²SCAN": 1.57}], "agreement": {"margin": 0.05, "all methods": {"on_each_member's_sign": {"agree": 3, "disagree": 0}, "on_each_pair's_order": {"agree": 2, "disagree": 0, "too_close_to_tell": 1}}, "HISS against HSE06": {"on_each_member's_sign": {"agree": 3, "disagree": 0}, "on_each_pair's_order": {"agree": 3, "disagree": 0}, "mean_difference": 0.327, "mean_absolute_difference_as_percent_of_the_mean_size": 17.2, "mean_absolute_difference_in_changes_between_members_as_percent_of_their_mean_size": 26.1}, "r²SCAN against HSE06": {"on_each_member's_sign": {"agree": 3, "disagree": 0}, "on_each_pair's_order": {"agree": 2, "disagree": 0, "too_close_to_tell": 1}, "mean_difference": -0.237, "mean_absolute_difference_as_percent_of_the_mean_size": 12.5, "mean_absolute_difference_in_changes_between_members_as_percent_of_their_mean_size": 4.3}}}, {"quantity": "the formation energy of charge +1, in eV, with atoms exchanged with their elements and the Fermi level at the valence edge that each member names", "methods_and_checks": [{"for": ["25%: interstitial H, 8.5 Å into the Si₀.₇₅Ge₀.₂₅ from interface 1, relaxed Si₀.₇₅Ge₀.₂₅(001) under SiO₂ (started beside Si62), from the valence edge of Si₀.₇₅Ge₀.₂₅"], "about": "Plane-wave PAW DFT, with waves that fade out about a cutoff of 510 eV and end at 561, the one k-point (¼, ¼, ¼) and 0.01 eV of Gaussian smearing. The meta-GGA r²SCAN and the screened hybrid HSE06 each relaxed all the atoms, at a fixed lattice. Each cell is a periodic stack of 200 to 350 atoms or so, and a charge's images are corrected for in a model of layered dielectrics. Each charge has the lowest form that a search found near that site with the charge kept at the defect. Where a level lies outside the stack's gap, one of its charges is only metastable, and may lie several eV over a form that gives its carrier to the bands. A layer's band edges are calculated apart, in the same functional on a k-mesh, and lined up by the potential at its inner atoms. They are the bulk material's, and lack a thin layer's confinement, though a monolayer's are those of the lone sheet. A crystal's have r²SCAN's shift from spin–orbit coupling, which nothing else has, and a glass's lie in the tails of its bands. Against 10 measured levels of dangling bonds at Si and SiC under SiO₂, HSE06 was 0.58 eV off on average (28% of the gap). That failed our check, as it did no better between like cases than predicting no change. On Si its +1/0 levels were on average 0.31 eV too low (28%), and its 0/−1 levels 0.13 eV too high (12%). On SiC those of a C adatom over a second-layer C, which may not be the measured centre, were 2.01 eV too high (62%). Against 46 measured levels of main-group defects in bulk crystals, placed in the middle of such stacks' channels, HSE06 gave a value for 43, and was 0.13 eV off on average (7% of the gap). That missed our marks, but beat predicting no change between like cases. Against 24 measured levels of transition metals placed likewise, HSE06 was 0.18 eV off on average (13% of the gap). That passed our check. Against 9 measured levels in insulators, which are less surely assigned, HSE06 gave a value for 7, and was 0.54 eV off on average (8% of the insulator's calculated gap), mostly too low. That missed our marks, but beat predicting no change between like cases. Against 36 measured valence offsets at insulators, HSE06 was 0.73 eV off on average (36% of their size), mostly too low. That missed our marks, but beat predicting no change between like cases. HSE06's isotropic hyperfine couplings were a median of 22% from 9 measured ones. That missed our marks, but beat predicting no change between like cases. On SiO₂ on relaxed Si₀.₇₅Ge₀.₂₅(001): The alloy's order has two planes of pure Si and two of half Ge in turn, which a trend with depth will follow."}, {"for": ["50%: interstitial H, 8.6 Å into the Si₀.₅Ge₀.₅ from interface 1, relaxed Si₀.₅Ge₀.₅(001) under SiO₂ (started beside Si62), from the valence edge of Si₀.₅Ge₀.₅"], "about": "Plane-wave PAW DFT, with waves that fade out about a cutoff of 510 eV and end at 561, the one k-point (¼, ¼, ¼) and 0.01 eV of Gaussian smearing. The meta-GGA r²SCAN and the screened hybrid HSE06 each relaxed all the atoms, at a fixed lattice. Each cell is a periodic stack of 200 to 350 atoms or so, and a charge's images are corrected for in a model of layered dielectrics. Each charge has the lowest form that a search found near that site with the charge kept at the defect. Where a level lies outside the stack's gap, one of its charges is only metastable, and may lie several eV over a form that gives its carrier to the bands. A layer's band edges are calculated apart, in the same functional on a k-mesh, and lined up by the potential at its inner atoms. They are the bulk material's, and lack a thin layer's confinement, though a monolayer's are those of the lone sheet. A crystal's have r²SCAN's shift from spin–orbit coupling, which nothing else has, and a glass's lie in the tails of its bands. Against 10 measured levels of dangling bonds at Si and SiC under SiO₂, HSE06 was 0.58 eV off on average (28% of the gap). That failed our check, as it did no better between like cases than predicting no change. On Si its +1/0 levels were on average 0.31 eV too low (28%), and its 0/−1 levels 0.13 eV too high (12%). On SiC those of a C adatom over a second-layer C, which may not be the measured centre, were 2.01 eV too high (62%). Against 46 measured levels of main-group defects in bulk crystals, placed in the middle of such stacks' channels, HSE06 gave a value for 43, and was 0.13 eV off on average (7% of the gap). That missed our marks, but beat predicting no change between like cases. Against 24 measured levels of transition metals placed likewise, HSE06 was 0.18 eV off on average (13% of the gap). That passed our check. Against 9 measured levels in insulators, which are less surely assigned, HSE06 gave a value for 7, and was 0.54 eV off on average (8% of the insulator's calculated gap), mostly too low. That missed our marks, but beat predicting no change between like cases. Against 36 measured valence offsets at insulators, HSE06 was 0.73 eV off on average (36% of their size), mostly too low. That missed our marks, but beat predicting no change between like cases. HSE06's isotropic hyperfine couplings were a median of 22% from 9 measured ones. That missed our marks, but beat predicting no change between like cases."}, {"for": ["75%: interstitial H, 8.6 Å into the Si₀.₂₅Ge₀.₇₅ from interface 1, relaxed Si₀.₂₅Ge₀.₇₅(001) under SiO₂ (started beside Si62), from the valence edge of Si₀.₂₅Ge₀.₇₅"], "about": "Plane-wave PAW DFT, with waves that fade out about a cutoff of 510 eV and end at 561, the one k-point (¼, ¼, ¼) and 0.01 eV of Gaussian smearing. The meta-GGA r²SCAN and the screened hybrid HSE06 each relaxed all the atoms, at a fixed lattice. Each cell is a periodic stack of 200 to 350 atoms or so, and a charge's images are corrected for in a model of layered dielectrics. Each charge has the lowest form that a search found near that site with the charge kept at the defect. Where a level lies outside the stack's gap, one of its charges is only metastable, and may lie several eV over a form that gives its carrier to the bands. A layer's band edges are calculated apart, in the same functional on a k-mesh, and lined up by the potential at its inner atoms. They are the bulk material's, and lack a thin layer's confinement, though a monolayer's are those of the lone sheet. A crystal's have r²SCAN's shift from spin–orbit coupling, which nothing else has, and a glass's lie in the tails of its bands. Against 10 measured levels of dangling bonds at Si and SiC under SiO₂, HSE06 was 0.58 eV off on average (28% of the gap). That failed our check, as it did no better between like cases than predicting no change. On Si its +1/0 levels were on average 0.31 eV too low (28%), and its 0/−1 levels 0.13 eV too high (12%). On SiC those of a C adatom over a second-layer C, which may not be the measured centre, were 2.01 eV too high (62%). Against 46 measured levels of main-group defects in bulk crystals, placed in the middle of such stacks' channels, HSE06 gave a value for 43, and was 0.13 eV off on average (7% of the gap). That missed our marks, but beat predicting no change between like cases. Against 24 measured levels of transition metals placed likewise, HSE06 was 0.18 eV off on average (13% of the gap). That passed our check. Against 9 measured levels in insulators, which are less surely assigned, HSE06 gave a value for 7, and was 0.54 eV off on average (8% of the insulator's calculated gap), mostly too low. That missed our marks, but beat predicting no change between like cases. Against 36 measured valence offsets at insulators, HSE06 was 0.73 eV off on average (36% of their size), mostly too low. That missed our marks, but beat predicting no change between like cases. HSE06's isotropic hyperfine couplings were a median of 22% from 9 measured ones. That missed our marks, but beat predicting no change between like cases. On SiO₂ on relaxed Si₀.₂₅Ge₀.₇₅(001): The alloy's order has two planes of pure Ge and two of half Ge in turn, which a trend with depth will follow."}], "members": [{"member": "25%: interstitial H, 8.5 Å into the Si₀.₇₅Ge₀.₂₅ from interface 1, relaxed Si₀.₇₅Ge₀.₂₅(001) under SiO₂ (started beside Si62), from the valence edge of Si₀.₇₅Ge₀.₂₅", "HSE06": 1.0, "HISS": 0.85, "r²SCAN": 1.17}, {"member": "50%: interstitial H, 8.6 Å into the Si₀.₅Ge₀.₅ from interface 1, relaxed Si₀.₅Ge₀.₅(001) under SiO₂ (started beside Si62), from the valence edge of Si₀.₅Ge₀.₅", "HSE06": 1.11, "HISS": 0.97, "r²SCAN": 1.26}, {"member": "75%: interstitial H, 8.6 Å into the Si₀.₂₅Ge₀.₇₅ from interface 1, relaxed Si₀.₂₅Ge₀.₇₅(001) under SiO₂ (started beside Si62), from the valence edge of Si₀.₂₅Ge₀.₇₅", "HSE06": 1.14, "HISS": 1.01, "r²SCAN": 1.28}], "agreement": {"margin": 0.05, "all methods": {"on_each_member's_sign": {"agree": 3, "disagree": 0}, "on_each_pair's_order": {"agree": 2, "disagree": 0, "too_close_to_tell": 1}}, "HISS against HSE06": {"on_each_member's_sign": {"agree": 3, "disagree": 0}, "on_each_pair's_order": {"agree": 2, "disagree": 0, "too_close_to_tell": 1}, "mean_difference": -0.14, "mean_absolute_difference_as_percent_of_the_mean_size": 12.9, "mean_absolute_difference_in_changes_between_members_as_percent_of_their_mean_size": 14.3}, "r²SCAN against HSE06": {"on_each_member's_sign": {"agree": 3, "disagree": 0}, "on_each_pair's_order": {"agree": 2, "disagree": 0, "too_close_to_tell": 1}, "mean_difference": 0.153, "mean_absolute_difference_as_percent_of_the_mean_size": 14.2, "mean_absolute_difference_in_changes_between_members_as_percent_of_their_mean_size": 21.4}}}, {"quantity": "the formation energy of charge 0, in eV, with atoms exchanged with their elements", "methods_and_checks": [{"for": ["25%: interstitial H, 8.6 Å into the Si₀.₇₅Ge₀.₂₅ from interface 1, relaxed Si₀.₇₅Ge₀.₂₅(001) under SiO₂ (started beside Si62), from the valence edge of Si₀.₇₅Ge₀.₂₅"], "about": "Plane-wave PAW DFT, with waves that fade out about a cutoff of 510 eV and end at 561, the one k-point (¼, ¼, ¼) and 0.01 eV of Gaussian smearing. The meta-GGA r²SCAN and the screened hybrid HSE06 each relaxed all the atoms, at a fixed lattice. Each cell is a periodic stack of 200 to 350 atoms or so, and a charge's images are corrected for in a model of layered dielectrics. Each charge has the lowest form that a search found near that site with the charge kept at the defect. Where a level lies outside the stack's gap, one of its charges is only metastable, and may lie several eV over a form that gives its carrier to the bands. A layer's band edges are calculated apart, in the same functional on a k-mesh, and lined up by the potential at its inner atoms. They are the bulk material's, and lack a thin layer's confinement, though a monolayer's are those of the lone sheet. A crystal's have r²SCAN's shift from spin–orbit coupling, which nothing else has, and a glass's lie in the tails of its bands. Against 10 measured levels of dangling bonds at Si and SiC under SiO₂, HSE06 was 0.58 eV off on average (28% of the gap). That failed our check, as it did no better between like cases than predicting no change. On Si its +1/0 levels were on average 0.31 eV too low (28%), and its 0/−1 levels 0.13 eV too high (12%). On SiC those of a C adatom over a second-layer C, which may not be the measured centre, were 2.01 eV too high (62%). Against 46 measured levels of main-group defects in bulk crystals, placed in the middle of such stacks' channels, HSE06 gave a value for 43, and was 0.13 eV off on average (7% of the gap). That missed our marks, but beat predicting no change between like cases. Against 24 measured levels of transition metals placed likewise, HSE06 was 0.18 eV off on average (13% of the gap). That passed our check. Against 9 measured levels in insulators, which are less surely assigned, HSE06 gave a value for 7, and was 0.54 eV off on average (8% of the insulator's calculated gap), mostly too low. That missed our marks, but beat predicting no change between like cases. Against 36 measured valence offsets at insulators, HSE06 was 0.73 eV off on average (36% of their size), mostly too low. That missed our marks, but beat predicting no change between like cases. HSE06's isotropic hyperfine couplings were a median of 22% from 9 measured ones. That missed our marks, but beat predicting no change between like cases. On SiO₂ on relaxed Si₀.₇₅Ge₀.₂₅(001): The alloy's order has two planes of pure Si and two of half Ge in turn, which a trend with depth will follow."}, {"for": ["50%: interstitial H, 8.6 Å into the Si₀.₅Ge₀.₅ from interface 1, relaxed Si₀.₅Ge₀.₅(001) under SiO₂ (started beside Si62), from the valence edge of Si₀.₅Ge₀.₅"], "about": "Plane-wave PAW DFT, with waves that fade out about a cutoff of 510 eV and end at 561, the one k-point (¼, ¼, ¼) and 0.01 eV of Gaussian smearing. The meta-GGA r²SCAN and the screened hybrid HSE06 each relaxed all the atoms, at a fixed lattice. Each cell is a periodic stack of 200 to 350 atoms or so, and a charge's images are corrected for in a model of layered dielectrics. Each charge has the lowest form that a search found near that site with the charge kept at the defect. Where a level lies outside the stack's gap, one of its charges is only metastable, and may lie several eV over a form that gives its carrier to the bands. A layer's band edges are calculated apart, in the same functional on a k-mesh, and lined up by the potential at its inner atoms. They are the bulk material's, and lack a thin layer's confinement, though a monolayer's are those of the lone sheet. A crystal's have r²SCAN's shift from spin–orbit coupling, which nothing else has, and a glass's lie in the tails of its bands. Against 10 measured levels of dangling bonds at Si and SiC under SiO₂, HSE06 was 0.58 eV off on average (28% of the gap). That failed our check, as it did no better between like cases than predicting no change. On Si its +1/0 levels were on average 0.31 eV too low (28%), and its 0/−1 levels 0.13 eV too high (12%). On SiC those of a C adatom over a second-layer C, which may not be the measured centre, were 2.01 eV too high (62%). Against 46 measured levels of main-group defects in bulk crystals, placed in the middle of such stacks' channels, HSE06 gave a value for 43, and was 0.13 eV off on average (7% of the gap). That missed our marks, but beat predicting no change between like cases. Against 24 measured levels of transition metals placed likewise, HSE06 was 0.18 eV off on average (13% of the gap). That passed our check. Against 9 measured levels in insulators, which are less surely assigned, HSE06 gave a value for 7, and was 0.54 eV off on average (8% of the insulator's calculated gap), mostly too low. That missed our marks, but beat predicting no change between like cases. Against 36 measured valence offsets at insulators, HSE06 was 0.73 eV off on average (36% of their size), mostly too low. That missed our marks, but beat predicting no change between like cases. HSE06's isotropic hyperfine couplings were a median of 22% from 9 measured ones. That missed our marks, but beat predicting no change between like cases."}, {"for": ["75%: interstitial H, 8.6 Å into the Si₀.₂₅Ge₀.₇₅ from interface 1, relaxed Si₀.₂₅Ge₀.₇₅(001) under SiO₂ (started beside Si62), from the valence edge of Si₀.₂₅Ge₀.₇₅"], "about": "Plane-wave PAW DFT, with waves that fade out about a cutoff of 510 eV and end at 561, the one k-point (¼, ¼, ¼) and 0.01 eV of Gaussian smearing. The meta-GGA r²SCAN and the screened hybrid HSE06 each relaxed all the atoms, at a fixed lattice. Each cell is a periodic stack of 200 to 350 atoms or so, and a charge's images are corrected for in a model of layered dielectrics. Each charge has the lowest form that a search found near that site with the charge kept at the defect. Where a level lies outside the stack's gap, one of its charges is only metastable, and may lie several eV over a form that gives its carrier to the bands. A layer's band edges are calculated apart, in the same functional on a k-mesh, and lined up by the potential at its inner atoms. They are the bulk material's, and lack a thin layer's confinement, though a monolayer's are those of the lone sheet. A crystal's have r²SCAN's shift from spin–orbit coupling, which nothing else has, and a glass's lie in the tails of its bands. Against 10 measured levels of dangling bonds at Si and SiC under SiO₂, HSE06 was 0.58 eV off on average (28% of the gap). That failed our check, as it did no better between like cases than predicting no change. On Si its +1/0 levels were on average 0.31 eV too low (28%), and its 0/−1 levels 0.13 eV too high (12%). On SiC those of a C adatom over a second-layer C, which may not be the measured centre, were 2.01 eV too high (62%). Against 46 measured levels of main-group defects in bulk crystals, placed in the middle of such stacks' channels, HSE06 gave a value for 43, and was 0.13 eV off on average (7% of the gap). That missed our marks, but beat predicting no change between like cases. Against 24 measured levels of transition metals placed likewise, HSE06 was 0.18 eV off on average (13% of the gap). That passed our check. Against 9 measured levels in insulators, which are less surely assigned, HSE06 gave a value for 7, and was 0.54 eV off on average (8% of the insulator's calculated gap), mostly too low. That missed our marks, but beat predicting no change between like cases. Against 36 measured valence offsets at insulators, HSE06 was 0.73 eV off on average (36% of their size), mostly too low. That missed our marks, but beat predicting no change between like cases. HSE06's isotropic hyperfine couplings were a median of 22% from 9 measured ones. That missed our marks, but beat predicting no change between like cases. On SiO₂ on relaxed Si₀.₂₅Ge₀.₇₅(001): The alloy's order has two planes of pure Ge and two of half Ge in turn, which a trend with depth will follow."}], "members": [{"member": "25%: interstitial H, 8.6 Å into the Si₀.₇₅Ge₀.₂₅ from interface 1, relaxed Si₀.₇₅Ge₀.₂₅(001) under SiO₂ (started beside Si62), from the valence edge of Si₀.₇₅Ge₀.₂₅", "HSE06": 1.75, "HISS": 1.83, "r²SCAN": 1.64}, {"member": "50%: interstitial H, 8.6 Å into the Si₀.₅Ge₀.₅ from interface 1, relaxed Si₀.₅Ge₀.₅(001) under SiO₂ (started beside Si62), from the valence edge of Si₀.₅Ge₀.₅", "HSE06": 1.76, "HISS": 1.83, "r²SCAN": 1.65}, {"member": "75%: interstitial H, 8.6 Å into the Si₀.₂₅Ge₀.₇₅ from interface 1, relaxed Si₀.₂₅Ge₀.₇₅(001) under SiO₂ (started beside Si62), from the valence edge of Si₀.₂₅Ge₀.₇₅", "HSE06": 1.75, "HISS": 1.82, "r²SCAN": 1.65}], "agreement": {"margin": 0.05, "all methods": {"on_each_member's_sign": {"agree": 3, "disagree": 0}, "on_each_pair's_order": {"agree": 0, "disagree": 0, "too_close_to_tell": 3}}, "HISS against HSE06": {"on_each_member's_sign": {"agree": 3, "disagree": 0}, "on_each_pair's_order": {"agree": 0, "disagree": 0, "too_close_to_tell": 3}, "mean_difference": 0.0733, "mean_absolute_difference_as_percent_of_the_mean_size": 4.2, "mean_absolute_difference_in_changes_between_members_as_percent_of_their_mean_size": null}, "r²SCAN against HSE06": {"on_each_member's_sign": {"agree": 3, "disagree": 0}, "on_each_pair's_order": {"agree": 0, "disagree": 0, "too_close_to_tell": 3}, "mean_difference": -0.107, "mean_absolute_difference_as_percent_of_the_mean_size": 6.1, "mean_absolute_difference_in_changes_between_members_as_percent_of_their_mean_size": null}}}, {"quantity": "the level +1/0, in eV over the valence edge that each member names", "methods_and_checks": [{"for": ["25%: interstitial H, in charge +1, 8.5 Å into the Si₀.₇₅Ge₀.₂₅ from interface 1, relaxed Si₀.₇₅Ge₀.₂₅(001) under SiO₂; in charge 0, 8.6 Å into the Si₀.₇₅Ge₀.₂₅ from interface 1, relaxed Si₀.₇₅Ge₀.₂₅(001) under SiO₂ (started beside Si62), from the valence edge of Si₀.₇₅Ge₀.₂₅"], "about": "Plane-wave PAW DFT, with waves that fade out about a cutoff of 510 eV and end at 561, the one k-point (¼, ¼, ¼) and 0.01 eV of Gaussian smearing. The meta-GGA r²SCAN and the screened hybrid HSE06 each relaxed all the atoms, at a fixed lattice. Each cell is a periodic stack of 200 to 350 atoms or so, and a charge's images are corrected for in a model of layered dielectrics. Each charge has the lowest form that a search found near that site with the charge kept at the defect. Where a level lies outside the stack's gap, one of its charges is only metastable, and may lie several eV over a form that gives its carrier to the bands. A layer's band edges are calculated apart, in the same functional on a k-mesh, and lined up by the potential at its inner atoms. They are the bulk material's, and lack a thin layer's confinement, though a monolayer's are those of the lone sheet. A crystal's have r²SCAN's shift from spin–orbit coupling, which nothing else has, and a glass's lie in the tails of its bands. Against 10 measured levels of dangling bonds at Si and SiC under SiO₂, HSE06 was 0.58 eV off on average (28% of the gap). That failed our check, as it did no better between like cases than predicting no change. On Si its +1/0 levels were on average 0.31 eV too low (28%), and its 0/−1 levels 0.13 eV too high (12%). On SiC those of a C adatom over a second-layer C, which may not be the measured centre, were 2.01 eV too high (62%). Against 46 measured levels of main-group defects in bulk crystals, placed in the middle of such stacks' channels, HSE06 gave a value for 43, and was 0.13 eV off on average (7% of the gap). That missed our marks, but beat predicting no change between like cases. Against 24 measured levels of transition metals placed likewise, HSE06 was 0.18 eV off on average (13% of the gap). That passed our check. Against 9 measured levels in insulators, which are less surely assigned, HSE06 gave a value for 7, and was 0.54 eV off on average (8% of the insulator's calculated gap), mostly too low. That missed our marks, but beat predicting no change between like cases. Against 36 measured valence offsets at insulators, HSE06 was 0.73 eV off on average (36% of their size), mostly too low. That missed our marks, but beat predicting no change between like cases. HSE06's isotropic hyperfine couplings were a median of 22% from 9 measured ones. That missed our marks, but beat predicting no change between like cases. On SiO₂ on relaxed Si₀.₇₅Ge₀.₂₅(001): The alloy's order has two planes of pure Si and two of half Ge in turn, which a trend with depth will follow."}, {"for": ["50%: interstitial H, in charge +1, 8.6 Å into the Si₀.₅Ge₀.₅ from interface 1, relaxed Si₀.₅Ge₀.₅(001) under SiO₂; in charge 0, 8.6 Å into the Si₀.₅Ge₀.₅ from interface 1, relaxed Si₀.₅Ge₀.₅(001) under SiO₂ (started beside Si62), from the valence edge of Si₀.₅Ge₀.₅"], "about": "Plane-wave PAW DFT, with waves that fade out about a cutoff of 510 eV and end at 561, the one k-point (¼, ¼, ¼) and 0.01 eV of Gaussian smearing. The meta-GGA r²SCAN and the screened hybrid HSE06 each relaxed all the atoms, at a fixed lattice. Each cell is a periodic stack of 200 to 350 atoms or so, and a charge's images are corrected for in a model of layered dielectrics. Each charge has the lowest form that a search found near that site with the charge kept at the defect. Where a level lies outside the stack's gap, one of its charges is only metastable, and may lie several eV over a form that gives its carrier to the bands. A layer's band edges are calculated apart, in the same functional on a k-mesh, and lined up by the potential at its inner atoms. They are the bulk material's, and lack a thin layer's confinement, though a monolayer's are those of the lone sheet. A crystal's have r²SCAN's shift from spin–orbit coupling, which nothing else has, and a glass's lie in the tails of its bands. Against 10 measured levels of dangling bonds at Si and SiC under SiO₂, HSE06 was 0.58 eV off on average (28% of the gap). That failed our check, as it did no better between like cases than predicting no change. On Si its +1/0 levels were on average 0.31 eV too low (28%), and its 0/−1 levels 0.13 eV too high (12%). On SiC those of a C adatom over a second-layer C, which may not be the measured centre, were 2.01 eV too high (62%). Against 46 measured levels of main-group defects in bulk crystals, placed in the middle of such stacks' channels, HSE06 gave a value for 43, and was 0.13 eV off on average (7% of the gap). That missed our marks, but beat predicting no change between like cases. Against 24 measured levels of transition metals placed likewise, HSE06 was 0.18 eV off on average (13% of the gap). That passed our check. Against 9 measured levels in insulators, which are less surely assigned, HSE06 gave a value for 7, and was 0.54 eV off on average (8% of the insulator's calculated gap), mostly too low. That missed our marks, but beat predicting no change between like cases. Against 36 measured valence offsets at insulators, HSE06 was 0.73 eV off on average (36% of their size), mostly too low. That missed our marks, but beat predicting no change between like cases. HSE06's isotropic hyperfine couplings were a median of 22% from 9 measured ones. That missed our marks, but beat predicting no change between like cases."}, {"for": ["75%: interstitial H, in charge +1, 8.6 Å into the Si₀.₂₅Ge₀.₇₅ from interface 1, relaxed Si₀.₂₅Ge₀.₇₅(001) under SiO₂; in charge 0, 8.6 Å into the Si₀.₂₅Ge₀.₇₅ from interface 1, relaxed Si₀.₂₅Ge₀.₇₅(001) under SiO₂ (started beside Si62), from the valence edge of Si₀.₂₅Ge₀.₇₅"], "about": "Plane-wave PAW DFT, with waves that fade out about a cutoff of 510 eV and end at 561, the one k-point (¼, ¼, ¼) and 0.01 eV of Gaussian smearing. The meta-GGA r²SCAN and the screened hybrid HSE06 each relaxed all the atoms, at a fixed lattice. Each cell is a periodic stack of 200 to 350 atoms or so, and a charge's images are corrected for in a model of layered dielectrics. Each charge has the lowest form that a search found near that site with the charge kept at the defect. Where a level lies outside the stack's gap, one of its charges is only metastable, and may lie several eV over a form that gives its carrier to the bands. A layer's band edges are calculated apart, in the same functional on a k-mesh, and lined up by the potential at its inner atoms. They are the bulk material's, and lack a thin layer's confinement, though a monolayer's are those of the lone sheet. A crystal's have r²SCAN's shift from spin–orbit coupling, which nothing else has, and a glass's lie in the tails of its bands. Against 10 measured levels of dangling bonds at Si and SiC under SiO₂, HSE06 was 0.58 eV off on average (28% of the gap). That failed our check, as it did no better between like cases than predicting no change. On Si its +1/0 levels were on average 0.31 eV too low (28%), and its 0/−1 levels 0.13 eV too high (12%). On SiC those of a C adatom over a second-layer C, which may not be the measured centre, were 2.01 eV too high (62%). Against 46 measured levels of main-group defects in bulk crystals, placed in the middle of such stacks' channels, HSE06 gave a value for 43, and was 0.13 eV off on average (7% of the gap). That missed our marks, but beat predicting no change between like cases. Against 24 measured levels of transition metals placed likewise, HSE06 was 0.18 eV off on average (13% of the gap). That passed our check. Against 9 measured levels in insulators, which are less surely assigned, HSE06 gave a value for 7, and was 0.54 eV off on average (8% of the insulator's calculated gap), mostly too low. That missed our marks, but beat predicting no change between like cases. Against 36 measured valence offsets at insulators, HSE06 was 0.73 eV off on average (36% of their size), mostly too low. That missed our marks, but beat predicting no change between like cases. HSE06's isotropic hyperfine couplings were a median of 22% from 9 measured ones. That missed our marks, but beat predicting no change between like cases. On SiO₂ on relaxed Si₀.₂₅Ge₀.₇₅(001): The alloy's order has two planes of pure Ge and two of half Ge in turn, which a trend with depth will follow."}], "members": [{"member": "25%: interstitial H, in charge +1, 8.5 Å into the Si₀.₇₅Ge₀.₂₅ from interface 1, relaxed Si₀.₇₅Ge₀.₂₅(001) under SiO₂; in charge 0, 8.6 Å into the Si₀.₇₅Ge₀.₂₅ from interface 1, relaxed Si₀.₇₅Ge₀.₂₅(001) under SiO₂ (started beside Si62), from the valence edge of Si₀.₇₅Ge₀.₂₅", "note": "In HSE06 these two charges are never the lowest together.", "HSE06": 0.75, "HISS": 0.99, "TASK": 0.57, "r²SCAN": 0.48}, {"member": "50%: interstitial H, in charge +1, 8.6 Å into the Si₀.₅Ge₀.₅ from interface 1, relaxed Si₀.₅Ge₀.₅(001) under SiO₂; in charge 0, 8.6 Å into the Si₀.₅Ge₀.₅ from interface 1, relaxed Si₀.₅Ge₀.₅(001) under SiO₂ (started beside Si62), from the valence edge of Si₀.₅Ge₀.₅", "note": "In HSE06 these two charges are never the lowest together.", "HSE06": 0.65, "HISS": 0.86, "TASK": 0.49, "r²SCAN": 0.39}, {"member": "75%: interstitial H, in charge +1, 8.6 Å into the Si₀.₂₅Ge₀.₇₅ from interface 1, relaxed Si₀.₂₅Ge₀.₇₅(001) under SiO₂; in charge 0, 8.6 Å into the Si₀.₂₅Ge₀.₇₅ from interface 1, relaxed Si₀.₂₅Ge₀.₇₅(001) under SiO₂ (started beside Si62), from the valence edge of Si₀.₂₅Ge₀.₇₅", "note": "In HSE06 these two charges are never the lowest together.", "HSE06": 0.61, "HISS": 0.81, "TASK": 0.46, "r²SCAN": 0.36}], "agreement": {"margin": 0.05, "HISS against HSE06": {"on_each_member's_sign": {"agree": 3, "disagree": 0}, "on_each_pair's_order": {"agree": 2, "disagree": 0, "too_close_to_tell": 1}, "mean_difference": 0.217, "mean_absolute_difference_as_percent_of_the_mean_size": 32.3, "mean_absolute_difference_in_changes_between_members_as_percent_of_their_mean_size": 28.6}, "TASK against HSE06": {"on_each_member's_sign": {"agree": 3, "disagree": 0}, "on_each_pair's_order": {"agree": 2, "disagree": 0, "too_close_to_tell": 1}, "mean_difference": -0.163, "mean_absolute_difference_as_percent_of_the_mean_size": 24.4, "mean_absolute_difference_in_changes_between_members_as_percent_of_their_mean_size": 21.4}, "r²SCAN against HSE06": {"on_each_member's_sign": {"agree": 3, "disagree": 0}, "on_each_pair's_order": {"agree": 2, "disagree": 0, "too_close_to_tell": 1}, "mean_difference": -0.26, "mean_absolute_difference_as_percent_of_the_mean_size": 38.8, "mean_absolute_difference_in_changes_between_members_as_percent_of_their_mean_size": 14.3}}}, {"quantity": "the level +1/−1, in eV over the valence edge that each member names", "methods_and_checks": [{"for": ["25%: interstitial H, in charge +1, 8.5 Å into the Si₀.₇₅Ge₀.₂₅ from interface 1, relaxed Si₀.₇₅Ge₀.₂₅(001) under SiO₂; in charge −1, 7.7 Å into the Si₀.₇₅Ge₀.₂₅ from interface 2, relaxed Si₀.₇₅Ge₀.₂₅(001) under SiO₂ (started beside Si62), from the valence edge of Si₀.₇₅Ge₀.₂₅"], "about": "Plane-wave PAW DFT, with waves that fade out about a cutoff of 510 eV and end at 561, the one k-point (¼, ¼, ¼) and 0.01 eV of Gaussian smearing. The meta-GGA r²SCAN and the screened hybrid HSE06 each relaxed all the atoms, at a fixed lattice. Each cell is a periodic stack of 200 to 350 atoms or so, and a charge's images are corrected for in a model of layered dielectrics. Each charge has the lowest form that a search found near that site with the charge kept at the defect. Where a level lies outside the stack's gap, one of its charges is only metastable, and may lie several eV over a form that gives its carrier to the bands. A layer's band edges are calculated apart, in the same functional on a k-mesh, and lined up by the potential at its inner atoms. They are the bulk material's, and lack a thin layer's confinement, though a monolayer's are those of the lone sheet. A crystal's have r²SCAN's shift from spin–orbit coupling, which nothing else has, and a glass's lie in the tails of its bands. Against 10 measured levels of dangling bonds at Si and SiC under SiO₂, HSE06 was 0.58 eV off on average (28% of the gap). That failed our check, as it did no better between like cases than predicting no change. On Si its +1/0 levels were on average 0.31 eV too low (28%), and its 0/−1 levels 0.13 eV too high (12%). On SiC those of a C adatom over a second-layer C, which may not be the measured centre, were 2.01 eV too high (62%). Against 46 measured levels of main-group defects in bulk crystals, placed in the middle of such stacks' channels, HSE06 gave a value for 43, and was 0.13 eV off on average (7% of the gap). That missed our marks, but beat predicting no change between like cases. Against 24 measured levels of transition metals placed likewise, HSE06 was 0.18 eV off on average (13% of the gap). That passed our check. Against 9 measured levels in insulators, which are less surely assigned, HSE06 gave a value for 7, and was 0.54 eV off on average (8% of the insulator's calculated gap), mostly too low. That missed our marks, but beat predicting no change between like cases. Against 36 measured valence offsets at insulators, HSE06 was 0.73 eV off on average (36% of their size), mostly too low. That missed our marks, but beat predicting no change between like cases. HSE06's isotropic hyperfine couplings were a median of 22% from 9 measured ones. That missed our marks, but beat predicting no change between like cases. On SiO₂ on relaxed Si₀.₇₅Ge₀.₂₅(001): The alloy's order has two planes of pure Si and two of half Ge in turn, which a trend with depth will follow."}, {"for": ["50%: interstitial H, in charge +1, 8.6 Å into the Si₀.₅Ge₀.₅ from interface 1, relaxed Si₀.₅Ge₀.₅(001) under SiO₂; in charge −1, 8.1 Å into the Si₀.₅Ge₀.₅ from interface 1, relaxed Si₀.₅Ge₀.₅(001) under SiO₂ (started beside Si62), from the valence edge of Si₀.₅Ge₀.₅"], "about": "Plane-wave PAW DFT, with waves that fade out about a cutoff of 510 eV and end at 561, the one k-point (¼, ¼, ¼) and 0.01 eV of Gaussian smearing. The meta-GGA r²SCAN and the screened hybrid HSE06 each relaxed all the atoms, at a fixed lattice. Each cell is a periodic stack of 200 to 350 atoms or so, and a charge's images are corrected for in a model of layered dielectrics. Each charge has the lowest form that a search found near that site with the charge kept at the defect. Where a level lies outside the stack's gap, one of its charges is only metastable, and may lie several eV over a form that gives its carrier to the bands. A layer's band edges are calculated apart, in the same functional on a k-mesh, and lined up by the potential at its inner atoms. They are the bulk material's, and lack a thin layer's confinement, though a monolayer's are those of the lone sheet. A crystal's have r²SCAN's shift from spin–orbit coupling, which nothing else has, and a glass's lie in the tails of its bands. Against 10 measured levels of dangling bonds at Si and SiC under SiO₂, HSE06 was 0.58 eV off on average (28% of the gap). That failed our check, as it did no better between like cases than predicting no change. On Si its +1/0 levels were on average 0.31 eV too low (28%), and its 0/−1 levels 0.13 eV too high (12%). On SiC those of a C adatom over a second-layer C, which may not be the measured centre, were 2.01 eV too high (62%). Against 46 measured levels of main-group defects in bulk crystals, placed in the middle of such stacks' channels, HSE06 gave a value for 43, and was 0.13 eV off on average (7% of the gap). That missed our marks, but beat predicting no change between like cases. Against 24 measured levels of transition metals placed likewise, HSE06 was 0.18 eV off on average (13% of the gap). That passed our check. Against 9 measured levels in insulators, which are less surely assigned, HSE06 gave a value for 7, and was 0.54 eV off on average (8% of the insulator's calculated gap), mostly too low. That missed our marks, but beat predicting no change between like cases. Against 36 measured valence offsets at insulators, HSE06 was 0.73 eV off on average (36% of their size), mostly too low. That missed our marks, but beat predicting no change between like cases. HSE06's isotropic hyperfine couplings were a median of 22% from 9 measured ones. That missed our marks, but beat predicting no change between like cases."}, {"for": ["75%: interstitial H, in charge +1, 8.6 Å into the Si₀.₂₅Ge₀.₇₅ from interface 1, relaxed Si₀.₂₅Ge₀.₇₅(001) under SiO₂; in charge −1, 9.1 Å into the Si₀.₂₅Ge₀.₇₅ from interface 2, relaxed Si₀.₂₅Ge₀.₇₅(001) under SiO₂ (started beside Si62), from the valence edge of Si₀.₂₅Ge₀.₇₅"], "about": "Plane-wave PAW DFT, with waves that fade out about a cutoff of 510 eV and end at 561, the one k-point (¼, ¼, ¼) and 0.01 eV of Gaussian smearing. The meta-GGA r²SCAN and the screened hybrid HSE06 each relaxed all the atoms, at a fixed lattice. Each cell is a periodic stack of 200 to 350 atoms or so, and a charge's images are corrected for in a model of layered dielectrics. Each charge has the lowest form that a search found near that site with the charge kept at the defect. Where a level lies outside the stack's gap, one of its charges is only metastable, and may lie several eV over a form that gives its carrier to the bands. A layer's band edges are calculated apart, in the same functional on a k-mesh, and lined up by the potential at its inner atoms. They are the bulk material's, and lack a thin layer's confinement, though a monolayer's are those of the lone sheet. A crystal's have r²SCAN's shift from spin–orbit coupling, which nothing else has, and a glass's lie in the tails of its bands. Against 10 measured levels of dangling bonds at Si and SiC under SiO₂, HSE06 was 0.58 eV off on average (28% of the gap). That failed our check, as it did no better between like cases than predicting no change. On Si its +1/0 levels were on average 0.31 eV too low (28%), and its 0/−1 levels 0.13 eV too high (12%). On SiC those of a C adatom over a second-layer C, which may not be the measured centre, were 2.01 eV too high (62%). Against 46 measured levels of main-group defects in bulk crystals, placed in the middle of such stacks' channels, HSE06 gave a value for 43, and was 0.13 eV off on average (7% of the gap). That missed our marks, but beat predicting no change between like cases. Against 24 measured levels of transition metals placed likewise, HSE06 was 0.18 eV off on average (13% of the gap). That passed our check. Against 9 measured levels in insulators, which are less surely assigned, HSE06 gave a value for 7, and was 0.54 eV off on average (8% of the insulator's calculated gap), mostly too low. That missed our marks, but beat predicting no change between like cases. Against 36 measured valence offsets at insulators, HSE06 was 0.73 eV off on average (36% of their size), mostly too low. That missed our marks, but beat predicting no change between like cases. HSE06's isotropic hyperfine couplings were a median of 22% from 9 measured ones. That missed our marks, but beat predicting no change between like cases. On SiO₂ on relaxed Si₀.₂₅Ge₀.₇₅(001): The alloy's order has two planes of pure Ge and two of half Ge in turn, which a trend with depth will follow."}], "members": [{"member": "25%: interstitial H, in charge +1, 8.5 Å into the Si₀.₇₅Ge₀.₂₅ from interface 1, relaxed Si₀.₇₅Ge₀.₂₅(001) under SiO₂; in charge −1, 7.7 Å into the Si₀.₇₅Ge₀.₂₅ from interface 2, relaxed Si₀.₇₅Ge₀.₂₅(001) under SiO₂ (started beside Si62), from the valence edge of Si₀.₇₅Ge₀.₂₅", "HSE06": 0.52, "HISS": 0.77, "TASK": 0.38, "r²SCAN": 0.31}, {"member": "50%: interstitial H, in charge +1, 8.6 Å into the Si₀.₅Ge₀.₅ from interface 1, relaxed Si₀.₅Ge₀.₅(001) under SiO₂; in charge −1, 8.1 Å into the Si₀.₅Ge₀.₅ from interface 1, relaxed Si₀.₅Ge₀.₅(001) under SiO₂ (started beside Si62), from the valence edge of Si₀.₅Ge₀.₅", "HSE06": 0.37, "HISS": 0.61, "TASK": 0.27, "r²SCAN": 0.18}, {"member": "75%: interstitial H, in charge +1, 8.6 Å into the Si₀.₂₅Ge₀.₇₅ from interface 1, relaxed Si₀.₂₅Ge₀.₇₅(001) under SiO₂; in charge −1, 9.1 Å into the Si₀.₂₅Ge₀.₇₅ from interface 2, relaxed Si₀.₂₅Ge₀.₇₅(001) under SiO₂ (started beside Si62), from the valence edge of Si₀.₂₅Ge₀.₇₅", "HSE06": 0.33, "HISS": 0.55, "TASK": 0.24, "r²SCAN": 0.14}], "agreement": {"margin": 0.05, "HISS against HSE06": {"on_each_member's_sign": {"agree": 3, "disagree": 0}, "on_each_pair's_order": {"agree": 2, "disagree": 0, "too_close_to_tell": 1}, "mean_difference": 0.237, "mean_absolute_difference_as_percent_of_the_mean_size": 58.2, "mean_absolute_difference_in_changes_between_members_as_percent_of_their_mean_size": 15.8}, "TASK against HSE06": {"on_each_member's_sign": {"agree": 3, "disagree": 0}, "on_each_pair's_order": {"agree": 2, "disagree": 0, "too_close_to_tell": 1}, "mean_difference": -0.11, "mean_absolute_difference_as_percent_of_the_mean_size": 27.0, "mean_absolute_difference_in_changes_between_members_as_percent_of_their_mean_size": 26.3}, "r²SCAN against HSE06": {"on_each_member's_sign": {"agree": 3, "disagree": 0}, "on_each_pair's_order": {"agree": 2, "disagree": 0, "too_close_to_tell": 1}, "mean_difference": -0.197, "mean_absolute_difference_as_percent_of_the_mean_size": 48.4, "mean_absolute_difference_in_changes_between_members_as_percent_of_their_mean_size": 10.5}}}, {"quantity": "the level 0/−1, in eV over the valence edge that each member names", "methods_and_checks": [{"for": ["25%: interstitial H, in charge 0, 8.6 Å into the Si₀.₇₅Ge₀.₂₅ from interface 1, relaxed Si₀.₇₅Ge₀.₂₅(001) under SiO₂; in charge −1, 7.7 Å into the Si₀.₇₅Ge₀.₂₅ from interface 2, relaxed Si₀.₇₅Ge₀.₂₅(001) under SiO₂ (started beside Si62), from the valence edge of Si₀.₇₅Ge₀.₂₅"], "about": "Plane-wave PAW DFT, with waves that fade out about a cutoff of 510 eV and end at 561, the one k-point (¼, ¼, ¼) and 0.01 eV of Gaussian smearing. The meta-GGA r²SCAN and the screened hybrid HSE06 each relaxed all the atoms, at a fixed lattice. Each cell is a periodic stack of 200 to 350 atoms or so, and a charge's images are corrected for in a model of layered dielectrics. Each charge has the lowest form that a search found near that site with the charge kept at the defect. Where a level lies outside the stack's gap, one of its charges is only metastable, and may lie several eV over a form that gives its carrier to the bands. A layer's band edges are calculated apart, in the same functional on a k-mesh, and lined up by the potential at its inner atoms. They are the bulk material's, and lack a thin layer's confinement, though a monolayer's are those of the lone sheet. A crystal's have r²SCAN's shift from spin–orbit coupling, which nothing else has, and a glass's lie in the tails of its bands. Against 10 measured levels of dangling bonds at Si and SiC under SiO₂, HSE06 was 0.58 eV off on average (28% of the gap). That failed our check, as it did no better between like cases than predicting no change. On Si its +1/0 levels were on average 0.31 eV too low (28%), and its 0/−1 levels 0.13 eV too high (12%). On SiC those of a C adatom over a second-layer C, which may not be the measured centre, were 2.01 eV too high (62%). Against 46 measured levels of main-group defects in bulk crystals, placed in the middle of such stacks' channels, HSE06 gave a value for 43, and was 0.13 eV off on average (7% of the gap). That missed our marks, but beat predicting no change between like cases. Against 24 measured levels of transition metals placed likewise, HSE06 was 0.18 eV off on average (13% of the gap). That passed our check. Against 9 measured levels in insulators, which are less surely assigned, HSE06 gave a value for 7, and was 0.54 eV off on average (8% of the insulator's calculated gap), mostly too low. That missed our marks, but beat predicting no change between like cases. Against 36 measured valence offsets at insulators, HSE06 was 0.73 eV off on average (36% of their size), mostly too low. That missed our marks, but beat predicting no change between like cases. HSE06's isotropic hyperfine couplings were a median of 22% from 9 measured ones. That missed our marks, but beat predicting no change between like cases. On SiO₂ on relaxed Si₀.₇₅Ge₀.₂₅(001): The alloy's order has two planes of pure Si and two of half Ge in turn, which a trend with depth will follow."}, {"for": ["50%: interstitial H, in charge 0, 8.6 Å into the Si₀.₅Ge₀.₅ from interface 1, relaxed Si₀.₅Ge₀.₅(001) under SiO₂; in charge −1, 8.1 Å into the Si₀.₅Ge₀.₅ from interface 1, relaxed Si₀.₅Ge₀.₅(001) under SiO₂ (started beside Si62), from the valence edge of Si₀.₅Ge₀.₅"], "about": "Plane-wave PAW DFT, with waves that fade out about a cutoff of 510 eV and end at 561, the one k-point (¼, ¼, ¼) and 0.01 eV of Gaussian smearing. The meta-GGA r²SCAN and the screened hybrid HSE06 each relaxed all the atoms, at a fixed lattice. Each cell is a periodic stack of 200 to 350 atoms or so, and a charge's images are corrected for in a model of layered dielectrics. Each charge has the lowest form that a search found near that site with the charge kept at the defect. Where a level lies outside the stack's gap, one of its charges is only metastable, and may lie several eV over a form that gives its carrier to the bands. A layer's band edges are calculated apart, in the same functional on a k-mesh, and lined up by the potential at its inner atoms. They are the bulk material's, and lack a thin layer's confinement, though a monolayer's are those of the lone sheet. A crystal's have r²SCAN's shift from spin–orbit coupling, which nothing else has, and a glass's lie in the tails of its bands. Against 10 measured levels of dangling bonds at Si and SiC under SiO₂, HSE06 was 0.58 eV off on average (28% of the gap). That failed our check, as it did no better between like cases than predicting no change. On Si its +1/0 levels were on average 0.31 eV too low (28%), and its 0/−1 levels 0.13 eV too high (12%). On SiC those of a C adatom over a second-layer C, which may not be the measured centre, were 2.01 eV too high (62%). Against 46 measured levels of main-group defects in bulk crystals, placed in the middle of such stacks' channels, HSE06 gave a value for 43, and was 0.13 eV off on average (7% of the gap). That missed our marks, but beat predicting no change between like cases. Against 24 measured levels of transition metals placed likewise, HSE06 was 0.18 eV off on average (13% of the gap). That passed our check. Against 9 measured levels in insulators, which are less surely assigned, HSE06 gave a value for 7, and was 0.54 eV off on average (8% of the insulator's calculated gap), mostly too low. That missed our marks, but beat predicting no change between like cases. Against 36 measured valence offsets at insulators, HSE06 was 0.73 eV off on average (36% of their size), mostly too low. That missed our marks, but beat predicting no change between like cases. HSE06's isotropic hyperfine couplings were a median of 22% from 9 measured ones. That missed our marks, but beat predicting no change between like cases."}, {"for": ["75%: interstitial H, in charge 0, 8.6 Å into the Si₀.₂₅Ge₀.₇₅ from interface 1, relaxed Si₀.₂₅Ge₀.₇₅(001) under SiO₂; in charge −1, 9.1 Å into the Si₀.₂₅Ge₀.₇₅ from interface 2, relaxed Si₀.₂₅Ge₀.₇₅(001) under SiO₂ (started beside Si62), from the valence edge of Si₀.₂₅Ge₀.₇₅"], "about": "Plane-wave PAW DFT, with waves that fade out about a cutoff of 510 eV and end at 561, the one k-point (¼, ¼, ¼) and 0.01 eV of Gaussian smearing. The meta-GGA r²SCAN and the screened hybrid HSE06 each relaxed all the atoms, at a fixed lattice. Each cell is a periodic stack of 200 to 350 atoms or so, and a charge's images are corrected for in a model of layered dielectrics. Each charge has the lowest form that a search found near that site with the charge kept at the defect. Where a level lies outside the stack's gap, one of its charges is only metastable, and may lie several eV over a form that gives its carrier to the bands. A layer's band edges are calculated apart, in the same functional on a k-mesh, and lined up by the potential at its inner atoms. They are the bulk material's, and lack a thin layer's confinement, though a monolayer's are those of the lone sheet. A crystal's have r²SCAN's shift from spin–orbit coupling, which nothing else has, and a glass's lie in the tails of its bands. Against 10 measured levels of dangling bonds at Si and SiC under SiO₂, HSE06 was 0.58 eV off on average (28% of the gap). That failed our check, as it did no better between like cases than predicting no change. On Si its +1/0 levels were on average 0.31 eV too low (28%), and its 0/−1 levels 0.13 eV too high (12%). On SiC those of a C adatom over a second-layer C, which may not be the measured centre, were 2.01 eV too high (62%). Against 46 measured levels of main-group defects in bulk crystals, placed in the middle of such stacks' channels, HSE06 gave a value for 43, and was 0.13 eV off on average (7% of the gap). That missed our marks, but beat predicting no change between like cases. Against 24 measured levels of transition metals placed likewise, HSE06 was 0.18 eV off on average (13% of the gap). That passed our check. Against 9 measured levels in insulators, which are less surely assigned, HSE06 gave a value for 7, and was 0.54 eV off on average (8% of the insulator's calculated gap), mostly too low. That missed our marks, but beat predicting no change between like cases. Against 36 measured valence offsets at insulators, HSE06 was 0.73 eV off on average (36% of their size), mostly too low. That missed our marks, but beat predicting no change between like cases. HSE06's isotropic hyperfine couplings were a median of 22% from 9 measured ones. That missed our marks, but beat predicting no change between like cases. On SiO₂ on relaxed Si₀.₂₅Ge₀.₇₅(001): The alloy's order has two planes of pure Ge and two of half Ge in turn, which a trend with depth will follow."}], "members": [{"member": "25%: interstitial H, in charge 0, 8.6 Å into the Si₀.₇₅Ge₀.₂₅ from interface 1, relaxed Si₀.₇₅Ge₀.₂₅(001) under SiO₂; in charge −1, 7.7 Å into the Si₀.₇₅Ge₀.₂₅ from interface 2, relaxed Si₀.₇₅Ge₀.₂₅(001) under SiO₂ (started beside Si62), from the valence edge of Si₀.₇₅Ge₀.₂₅", "note": "In HSE06 these two charges are never the lowest together.", "HSE06": 0.28, "HISS": 0.55, "TASK": 0.2, "r²SCAN": 0.15}, {"member": "50%: interstitial H, in charge 0, 8.6 Å into the Si₀.₅Ge₀.₅ from interface 1, relaxed Si₀.₅Ge₀.₅(001) under SiO₂; in charge −1, 8.1 Å into the Si₀.₅Ge₀.₅ from interface 1, relaxed Si₀.₅Ge₀.₅(001) under SiO₂ (started beside Si62), from the valence edge of Si₀.₅Ge₀.₅", "note": "In HSE06 these two charges are never the lowest together.", "HSE06": 0.09, "HISS": 0.35, "TASK": 0.04, "r²SCAN": -0.03}, {"member": "75%: interstitial H, in charge 0, 8.6 Å into the Si₀.₂₅Ge₀.₇₅ from interface 1, relaxed Si₀.₂₅Ge₀.₇₅(001) under SiO₂; in charge −1, 9.1 Å into the Si₀.₂₅Ge₀.₇₅ from interface 2, relaxed Si₀.₂₅Ge₀.₇₅(001) under SiO₂ (started beside Si62), from the valence edge of Si₀.₂₅Ge₀.₇₅", "note": "In HSE06 these two charges are never the lowest together.", "HSE06": 0.04, "HISS": 0.29, "TASK": 0.01, "r²SCAN": -0.08}], "agreement": {"margin": 0.05, "HISS against HSE06": {"on_each_member's_sign": {"agree": 2, "disagree": 0, "too_close_to_tell": 1}, "on_each_pair's_order": {"agree": 2, "disagree": 0, "too_close_to_tell": 1}, "mean_difference": 0.26, "mean_absolute_difference_as_percent_of_the_mean_size": 190.2, "mean_absolute_difference_in_changes_between_members_as_percent_of_their_mean_size": 8.3}, "TASK against HSE06": {"on_each_member's_sign": {"agree": 1, "disagree": 0, "too_close_to_tell": 2}, "on_each_pair's_order": {"agree": 2, "disagree": 0, "too_close_to_tell": 1}, "mean_difference": -0.0533, "mean_absolute_difference_as_percent_of_the_mean_size": 39.0, "mean_absolute_difference_in_changes_between_members_as_percent_of_their_mean_size": 20.8}, "r²SCAN against HSE06": {"on_each_member's_sign": {"agree": 1, "disagree": 0, "too_close_to_tell": 2}, "on_each_pair's_order": {"agree": 2, "disagree": 0, "too_close_to_tell": 1}, "mean_difference": -0.123, "mean_absolute_difference_as_percent_of_the_mean_size": 90.2, "mean_absolute_difference_in_changes_between_members_as_percent_of_their_mean_size": 4.2}}}]}